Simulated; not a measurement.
{"formula": "U2NpHfN4", "space_group": "P2/m", "property": "band gap", "method": {"name": "HSE06, without phonons or spin–orbit coupling", "program": "dft", "known_error": "In our tests HSE06 left no gap in two magnets that are measured to have one of about 1 eV or more."}, "notes": ["The calculation keeps the crystal's symmetry, so it could miss a gap that needs orbitals or charges to order, or atoms to pair.", "The remaining notes are on the crystal's structure and ground state.", "A partly filled 5f shell has several states in r²SCAN, and a calculation can end in one that is up to 0.1 eV per atom above the lowest, with another gap and another ranking of the magnetic orders. In our tests, r²SCAN's volumes for metals with moments on uranium, plutonium or americium ran from 6% too small to 15% too large. In our tests against measurement, r²SCAN bound U₂N₃ too strongly, by 0.12 to 0.15 eV per atom, though it had UN's formation energy right.", "The ground state's moments on uranium and neptunium are the spins alone, without the orbital moments that spin–orbit coupling brings. The real moments on uranium and neptunium, and their order, may be quite different, and in many such metals they vanish.", "DFT can miss strong correlation in the 5f bands of uranium and neptunium, so the real states at the Fermi level may be quite different.", "r²SCAN can give a metal moments that are too large, or that the real one lacks, and can choose the wrong order."], "caution": "The crystal's structure or ground state is in some doubt; see the notes after the results.", "values": {"band_gap_eV": 0.0}, "structure": {"cell": {"a": 5.933, "b": 3.359, "c": 5.897, "beta": 108.7}, "sites": [["U", "1a", 0, 0, 0], ["U", "1f", 0, 0.5, 0.5], ["Np", "1e", 0.5, 0.5, 0], ["Hf", "1g", 0.5, 0, 0.5], ["N", "2m", 0.2604, 0, 0.7296], ["N", "2n", 0.2702, 0.5, 0.2759]], "relaxed_in": "r²SCAN", "starting_structure": "a calculated one from the Alexandria database"}, "ground_state": {"method": "r²SCAN", "program": "dft", "energy_above_hull_meV_per_atom": 20, "band_gap_eV": 0.0, "band_gap_with_spin_orbit_eV": 0.0, "magnetic_order": "antiferromagnetic", "kind_of_order_is_decided_in_this_method": false}, "notes_on_the_results": {"notes": ["The remaining notes are on the crystal's structure and ground state.", "The magnetic order is undecided, since the lowest states are too close to rank with confidence.", "In its magnetic order, a distortion shifts atoms by up to 0.01 Å, which is averaged out in the structure that is given."]}, "run_times": {"this_property": ["HSE06 single point with band energies, 2 runs (16 atoms, 70 k-points, bands at 11 k-points, spin-polarised): 17 to 44 min each on 16 vCPUs.", "PBEsol+U single point, with its SCF unconverged (16 atoms, 18 k-points, spin-polarised): 3.1 min on 4 vCPUs (Intel Xeon).", "PBEsol+U single point, 4 runs (16 atoms, 18 k-points, spin-polarised): 1.9 to 10 min each on 4 vCPUs (Intel Xeon), summing to 19 min.", "PBEsol+U search for the lowest filling of the orbitals (16 atoms, 18 k-points, spin-polarised, light settings): 9.7 min on 4 vCPUs (Intel Xeon).", "HSE06 single point with band energies, with its SCF unconverged, 4 runs (16 atoms, 70 k-points, bands at 11 k-points, spin-polarised): 7.4 to 14 min each on 16 vCPUs, summing to 37 min.", "Together these used 28 vCPU-hours."]}}